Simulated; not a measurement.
{"formula": "CaCrZr2N4", "space_group": "Cmcm", "property": "plasma frequency and Fermi velocity", "method": {"name": "r²SCAN", "program": "The DFT code and BoltzTraP2 26.3.1", "known_error": "In our tests on 28 metals, its plasma frequencies missed the measured ones by 13% in the median and were mostly too high, most of all in the magnets Fe and FeSn, at 1.7 and 2.6 times the measured."}, "notes": ["BoltzTraP2 interpolated the bands from 513 irreducible k-points. The sums over the Fermi surface are at 300 K, without spin–orbit coupling. The plasma frequency is Drude's, unscreened. All electrons are taken to have one mean free path λ, which isn't calculated. Correlations that make electrons heavier are left out.", "These are the figures of the magnetic order that is given, and can change much with that order.", "The remaining notes are on the crystal's structure and ground state.", "r²SCAN can give a metal moments that are too large, or that the real one lacks, and can choose the wrong order."], "caution": "The crystal's structure or ground state is in some doubt; see the notes after the results.", "values": {"plasma_frequency_eV": 2.18, "rms_fermi_velocity_1e5_m_per_s": 2.82, "resistivity_times_mean_free_path_1e-16_ohm_m2": 31.3, "lowest_plasma_frequency_eV": 0.73, "highest_plasma_frequency_eV": 3.26, "resistivity_times_mean_free_path_along_best_axis_1e-16_ohm_m2": 14.3, "resistivity_times_mean_free_path_along_worst_axis_1e-16_ohm_m2": 224}, "structure": {"cell": {"a": 3.234, "b": 11.148, "c": 11.208}, "sites": [["Ca", "4c", 0, 0.101, 0.25], ["Cr", "4c", 0, 0.8338, 0.25], ["Zr", "8f", 0, 0.3696, 0.0428], ["N", "4a", 0, 0, 0], ["N", "4c", 0, 0.4264, 0.25], ["N", "8f", 0, 0.2656, 0.616]], "relaxed_in": "r²SCAN", "starting_structure": "a calculated one from the Alexandria database"}, "ground_state": {"method": "r²SCAN", "program": "dft", "energy_above_hull_meV_per_atom": 139, "magnetic_order": "antiferromagnetic"}, "notes_on_the_results": {"notes": ["The plasma frequency is 3.26 eV along a, 1.75 along b and 0.73 along c, with a root mean square of 2.18. On their own k-mesh, these sums have 0.29 states per eV and atom at the Fermi level.", "The resistivity times λ is 14.3 × 10⁻¹⁶ Ω m² along a, 45.9 along b and 224 along c, with a harmonic mean of 31.3.", "The remaining notes are on the crystal's structure and ground state.", "Without a U, r²SCAN may turn an insulating nitride with moments into a metal: in our tests HSE06 opened a gap of over 0.3 eV in 12 of 40 such metals."]}, "run_times": {"this_property": ["r²SCAN single point with band energies, 5 runs (16 atoms, 576 k-points, spin-polarised): from 47 s (bands at 96 k-points) to 85 s (bands at 320 k-points) on 16 vCPUs (AMD EPYC), summing to 5.5 min.", "BoltzTraP2, band interpolation and Boltzmann transport, 3 runs (16 atoms, 10 bands): from 5 s (96 irreducible k-points) to 6 s (190 irreducible k-points) on 4 vCPUs (AMD EPYC), summing to 16 s.", "Together these used 89 vCPU-minutes."]}}